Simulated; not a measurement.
{"formula": "CaNiCuP2", "space_group": "I-4m2", "property": "optical response and colour of a metal", "method": {"name": "r²SCAN", "program": "dft", "known_error": "In our tests on 21 metals, its reflectance near 633 nm missed the measured one by 4 percentage points in the median, but by 19 to 28 in copper, TiN and AuAl₂, and in an earlier test by 38 in VN."}, "notes": ["The spectrum is that of independent particles, without local fields or spin–orbit coupling. The free electrons' damping isn't calculated, but taken as 0.1 eV. The transitions between bands are smeared by 0.1 eV, and their lifetimes, which would smooth peaks and dips, are left out.", "A reflectance is a flat surface's at normal incidence, and the colour is that of its mirror reflection in daylight. They and ε are means over polarisations. The film is free-standing and has that mean ε, and the sunlight is AM1.5G. The sphere is far smaller than the wavelength, and a value for a range is a mean over photon energy. The dip is the lowest clear local minimum from 390 to 750 nm, and its place is only rough.", "r²SCAN puts the filled d bands of Cu too high, so any transitions from them begin too low, in a true metal by some tenths of an eV.", "The lowest plasmon is taken as the first energy at which ε₁ rises through zero with an ε₂ under 2, or under 5 if that zero is sharp. The strongest peak of energy loss can lie far higher. Over 8 eV ε₁ often grazes zero, so the plasmon can be many eV wide, and another zero could have counted. Its energy hasn't been tested against measurement."], "structure": {"cell": {"a": 3.927, "c": 9.487}, "sites": [["Ca", "2a", 0, 0, 0], ["Ni", "2c", 0, 0.5, 0.25], ["Cu", "2d", 0, 0.5, 0.75], ["P", "4e", 0, 0, 0.3798]], "relaxed_in": "r²SCAN", "starting_structure": "a calculated one from the Alexandria database"}, "values": {"unscreened_plasma_energy_of_free_electrons_eV": 4.3, "polarisation_of_plasmon_and_onset": "none, as they are those of the mean ε", "lowest_plasmon_eV": 17.65, "interband_onset_eV": null, "reflectance_percent": {"450 nm": 43, "550 nm": 38, "633 nm": 43, "650 nm": 44}, "permittivity_at_633_nm": {"ε1": -1.1, "ε2": 11}, "dip_in_reflectance": {"wavelength_nm": 540, "reflectance_percent": 38}, "interband_ε2": {"0.5 eV": 13, "0.75 eV": 10, "1 eV": 7.3, "1.25 eV": 9.3, "1.5 eV": 25, "2 eV": 10, "3 eV": 10, "5 eV": 7.1}, "plasmonic_quality_−ε1/ε2_at_633_nm": 0.1, "colour_CIELAB": {"L*": 69, "a*": 3, "b*": -3, "C*": 5}, "sunlight_absorbed_by_an_opaque_piece_percent": 53, "daylight_through_a_10_nm_film_percent": 43, "width_of_hyperbolic_range_eV": 0.07, "absorption_of_a_small_sphere_in_water_um2_per_um3": {"400 to 700 nm": 16, "700 to 1350 nm": 8.6}, "mean_interband_ε2_from_800_to_2500_nm": 12}, "ground_state": {"method": "r²SCAN", "program": "dft", "energy_above_hull_meV_per_atom": 8, "magnetic_order": "none"}, "notes_on_the_results": {"notes": ["The free electrons' plasma energy is 4.30 eV (4.3 across c and 4.4 along c). The mean ε₁ first rises through zero at 1.02 eV, but with an ε₂ of 9.0 that is too damped to count as a plasmon. The lowest zero that is sharp, or has little loss, is the plasmon at 17.65 eV.", "Up to 8 eV, the mean ε₂ of the transitions between bands has local peaks of 14 at 0.6 eV, 25 at 1.5 eV, 13 at 2.6 eV and 8.1 at 6.6 eV. It is already over 1 at 0.3 eV, the lowest energy that is looked at, so no onset is given. A clear window, in which it stays under 1 just above the plasmon, is looked for only where the plasmon lies under 5 eV.", "At 633 nm, by axis, ε is 4.6 + 7.2i across c and −13 + 19i along c. Depending on the polarisation, it reflects 30% across c and 68% along c, a contrast of 38 points.", "Between 0.5 and 5 eV, a small sphere of it in water absorbs with its most prominent peak at 1.12 eV, where its cross-section for each volume is 14 μm² per μm³ and ε is −2.7 + 5.8i for the polarisation that absorbs most. By 5 eV that cross-section has risen further, to 56. The sphere's plasmon needs ε₁ near −3.5 and a small ε₂.", "From 0.95 eV to 1.02 eV the crystal is hyperbolic: ε₁ is negative for one polarisation and positive for another, and in both larger in size than ε₂. The loss matters least at 0.99 eV, where ε is −8.7 + 7.8i across c and 14 + 12i along c. Its lower end is set by the positive ε₁, and just beyond it ε is 11 + 11i along c. Its upper end is set by the negative ε₁, and just beyond it ε is −6.8 + 7.0i across c."]}, "run_times": {"this_property": ["r²SCAN single point with independent-particle optics (5 atoms, 864 k-points, 63 bands, k·p interpolation between the k-points): 47 s on 4 vCPUs (AMD EPYC)."]}}